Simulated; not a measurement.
{"property": "adsorption energy", "adsorbate": "CH2F2", "adsorbate_name": "difluoromethane", "adsorbate_formula": "CH2F2", "surface": "bare Ru(0001)", "series": ["Adsorption of the fluoromethanes on bare Ru(0001), changing the number of F", "Adsorption of compounds of C on bare Ru(0001), changing the ligands", "Adsorption of CH2F2 on the close-packed faces of bare metals, changing the metal", "Adsorption of CH2F2 on the metals, nitrides and oxides that meet in selective deposition, changing the surface", "Adsorption of CH2F2 on Ru(0001), changing how the surface is ended"], "definition": "The energy of the slab with one adsorbate, less those of the relaxed clean slab and the free adsorbate, so that a negative one means binding. It has no zero-point, thermal or spin–orbit term.", "method": "Plane-wave PAW DFT, with a dipole correction and Gaussian smearing of 0.2 eV, extrapolated to none. r²SCAN+rVV10 relaxed the slabs at a cutoff of 570 eV with a shifted 2×2 mesh, and their energies are single points with a shifted 3×3 mesh. rev-vdW-DF2 and vdW-DF2 each relaxed the lowest structure and its references again, with no search of its own (so a looser form may be lower in it) and with the slab scaled to its own lattice, at 510 eV (570 for vdW-DF2). The free adsorbate is in a box, at Γ with 0.01 eV of smearing. The DFT code's cutoffs are the middle of a smooth edge, and its single points have its search for lower electronic states. The slab's runs have no spin.", "slab": "The slab was cut from the bulk crystal, with 4 atomic layers. The lowest 2 are held at the bulk's places. Its cell has 64 Ru, and one adsorbate on one side, which is 0.99 per nm².", "search": "The learned potential PET-MAD with D3 and another learned potential proposed poses from 208 starts and 48 further moves. DFT took a few steps in 10 trials, and went on to relax 3. The search was for the whole molecule, and didn't look for its reactions, whose products may lie much lower. Starts were put in contact, so a barrier may lie between the gas and a structure here.", "known_errors": "Against 16 measured energies of NH₃ and small organic molecules on Cu, Ag, Au and Pt, r²SCAN+rVV10 failed our check. It missed them by 0.22 eV on average (31% of their mean), always binding too strongly, and changes between like cases by 0.22 eV (42%). The other methods' errors in the energies were 11% in rev-vdW-DF2, 34% in vdW-DF2 and 55% in RPBE (4 cases). None of those adsorbates had F. Against the RPA on its own structures, on Cu, Ru, Mo and TiN, r²SCAN+rVV10 bound molecules more strongly by 0.42 eV on average (44%, in 38 cases), and atoms and radicals by 0.45 eV (12%, in 17). rev-vdW-DF2 did so by 21% and 13%. In 70 random cases, two searches that were at least as thorough as this one differed by over 0.05 eV in five (by up to 1.2 eV, or about 50%), and in a sixth only one of them found a minimum with the molecule whole. So a lower structure is missed in a few per cent or more. In 25 cases, 1.3 to 2 times the area moved the energy by 0.02 eV on average (1%), and 0.19 at most. On ten metallic faces two more held layers moved CO's and O's energies by 0.06 eV on average (2%), and by 0.13 at most.", "adsorption_energy_eV": {"r²SCAN+rVV10": -0.36, "rev-vdW-DF2": -0.21, "vdW-DF2": -0.22}, "agreement": "The 3 functionals agree on the sign. They span 0.15 eV, or 42% of r²SCAN+rVV10's value.", "in_r²SCAN+rVV10": {"geometry": {"about": "A bond here is a distance within 0.4 Å of the sum of two covalent radii, or 0.3 Å with H, and a partial one within about 0.7 Å.", "binding": "Its F is near enough to the surface's Ru for a long or partial bond.", "bonds_to_the_surface": {"adsorbate F (which had bonds to 1 C) to surface Ru": {"ang": [2.72], "bond_index_ICOBI": [0.04]}}, "height_of_its_lowest_F_over_the_outermost_Ru_ang": 2.72, "its_most_changed_bonds_free_and_adsorbed_ang": {"C–F": [[1.359, 1.368], [1.36, 1.368]], "C–H": [[1.092, 1.089], [1.092, 1.094]]}, "largest_move_in_the_slab_but_for_H_ang": {"Ru": 0.02}, "shortest_distance_to_its_periodic_images_ang": 8.58}, "parts_of_the_energy_eV": {"straining_the_slab": 0.01, "straining_the_adsorbate": 0.01, "joining_the_two_in_those_shapes": -0.38}, "rVV10's_term_within_the_whole_eV": -0.23, "bader_charges_e": {"net_on_the_adsorbate's_atoms": -0.05, "at_its_closest_bonds_before_and_after": {"adsorbate F (which had bonds to 1 C)": [-0.67, -0.69], "surface Ru": [-0.06, 0.01]}}, "dipole_of_the_free_adsorbate_debye": 1.88, "work_function_clean_and_covered_eV": [5.15, 4.41], "d_band_centre_of_the_clean_site_from_the_fermi_level_eV": {"Ru": -1.59}, "vibrations": {"about": "Harmonic and unscaled. The slab is fixed. Modes against the surface are rough, and those under 100 cm⁻¹ aren't listed.", "free_per_cm": [3103, 3029, 1525, 1446, 1267, 1182, 1109, 1067, 528], "adsorbed_per_cm": [3121, 3011, 1494, 1426, 1253, 1160, 1075, 1005, 521, 157], "change_of_zero_point_energy_on_adsorption_eV": 0.02}, "other_relaxed_structures": [{"binding": "Its F is near enough to the surface's Ru for a long or partial bond.", "closest_bonds": ["adsorbate F (which had bonds to 1 C) to surface Ru, 2.47 Å"], "energy_from_the_same_zero_eV": -0.33}], "structure": {"about": "In Å, from the slab's nearest atom, with z along the outward normal.", "cell_ang": [[10.788, 0.0, 0.0], [-5.394, 9.343, 0.0], [0.0, 0.0, 23.0]], "adsorbate": ["C -1.26 0.84 3.18", "H -2.14 0.34 2.77", "H -1.21 0.87 4.26", "F -1.24 2.13 2.71", "F -0.14 0.21 2.71"], "nearest_atoms_of_the_slab": ["Ru 0.00 0.00 0.00", "Ru -1.36 2.36 0.00", "Ru -2.72 0.00 -0.02", "Ru 1.36 2.36 -0.02", "Ru -1.36 -2.33 -0.01", "Ru -4.06 2.34 -0.01", "Ru 0.00 4.69 -0.01", "Ru 2.70 0.01 -0.01", "Ru 1.35 -2.33 -0.01", "Ru -2.70 4.69 -0.01"]}}, "as_the_other_functionals_relaxed_it": {"rev-vdW-DF2": {"lattice_longer_by_percent": 0.5, "binding": "No atom of it is within bonding distance of the surface, and it has no ordinary hydrogen bond.", "distance_from_its_F_to_Ru_ang": 3.05}, "vdW-DF2": {"lattice_longer_by_percent": 3.6, "binding": "No atom of it is within bonding distance of the surface, and it has no ordinary hydrogen bond.", "distance_from_its_F_to_Ru_ang": 3.22}}, "orbital_levels_from_the_vacuum_eV": {"about": "An empty level within 1.2 eV of the vacuum is left out.", "r²SCAN+rVV10": {"free_adsorbate": {"highest_filled": -8.54}}}, "runs_below": "They are those on the slab with its adsorbate, and any that ran out of memory. The references' had like inputs, and are left out with their warnings. The first steps were stopped after six on purpose, which the DFT code can call a failure.", "run_times": ["relaxations with a learned potential, and not DFT (69 atoms): 20 s on one shared H100.", "search for poses with the learned potential PET-MAD-S 1.6.0 and D3 (69 atoms): 526 s on 16 vCPUs (Intel Xeon).", "r²SCAN+rVV10 first steps from several poses in the DFT code, 3 runs (69 atoms): 269 to 925 s each on 8 vCPUs (AMD EPYC).", "r²SCAN+rVV10 relaxation (69 atoms): 200 s on 8 vCPUs (AMD EPYC).", "r²SCAN+rVV10 forces at displaced structures, for vibrations, in the DFT code (69 atoms): 1,411 s on 8 vCPUs (AMD EPYC).", "r²SCAN+rVV10 single point, 2 runs (69 atoms): 423 to 491 s each on 8 vCPUs (AMD EPYC).", "rev-vdW-DF2 relaxation (69 atoms): 259 s on 8 vCPUs (AMD EPYC).", "rev-vdW-DF2 single point (69 atoms): 240 s on 8 vCPUs (AMD EPYC).", "vdW-DF2 relaxation (69 atoms): 333 s on 8 vCPUs (Intel Xeon).", "vdW-DF2 single point (69 atoms): 249 s on 8 vCPUs (AMD EPYC)."]}